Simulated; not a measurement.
{"formula": "BaAuNpO6", "space_group": "C2", "property": "relaxed structure and formation energy", "method": {"name": "r²SCAN", "program": "dft", "known_error": "On compounds of Pa to Cm in our tests, with or without rVV10, it missed over 50 measured formation enthalpies by 0.07 to 0.08 eV per atom and 147 volumes by 2.2% on average."}, "notes": ["A learned potential took the relaxation's first steps, and DFT finished it. No distortion of lower symmetry was looked for, except any that an order of spins or orbitals brings, so the crystal may be unstable against one.", "The values with spin–orbit coupling rest on a further run, with no atom moved. All the others leave it out. With Pa to Cm we haven't tested the coupling's effect on the formation energy against measurement, and it can differ much between functionals and between programs.", "The hull is built from a list of measured and predicted phases of these elements, in the same method. Most of those were relaxed by a learned potential and then loosely by DFT, which in a few left the potential's cell as it was.", "In our tests the cohesive energies of 22 transition metals missed by 0.4 eV per atom on average, and a compound carries its elements' errors in proportion.", "In our tests the cohesive energies of Th to Cm missed by up to 1 eV per atom.", "A label such as O1 counts that element's sites, in the structure's order.", "The formation energy is relative to bcc Ba, fcc Au, α-Np and O₂ molecules.", "Our list of phases has no other structure of this formula, so none was compared.", "Neptunium has no stable isotope, so this crystal is radioactive.", "Where empty 5f levels set the gap, that in r²SCAN can be far narrower than a hybrid functional's, and we haven't tested it against measurement.", "With spin–orbit coupling a gap in r²SCAN is usually too narrow, so it needn't be nearer the real one than the gap without."], "structure": {"cell": {"a": 6.091, "b": 9.087, "c": 5.673, "beta": 95.1}, "sites": [["Ba", "2a", 0, 0, 0], ["Au", "2b", 0, 0.704, 0.5], ["Np", "2b", 0, 0.3661, 0.5], ["O", "4c", 0.1182, 0.239, 0.7397], ["O", "4c", 0.1335, 0.5358, 0.7003], ["O", "4c", 0.189, 0.8555, 0.6686]], "relaxed_in": "r²SCAN", "before_relaxation": {"source": "a calculated one from the Alexandria database", "space_group": "C2", "cell": {"a": 6.151, "b": 9.235, "c": 5.735, "beta": 94.7}, "sites": [["Ba", "2a", 0, 0, 0], ["Au", "2b", 0, 0.6994, 0.5], ["Np", "2b", 0, 0.3625, 0.5], ["O", "4c", 0.1158, 0.2332, 0.7375], ["O", "4c", 0.1303, 0.5304, 0.702], ["O", "4c", 0.1906, 0.8513, 0.6679]]}}, "values": {"formation_energy_eV_per_atom": -2.082, "energy_above_hull_meV_per_atom": 162, "cohesive_energy_eV_per_atom": 5.07, "band_gap_eV": 0.95, "gap_is_direct": true, "least_direct_gap_eV": 0.95, "density_g_per_cm3": 7.09, "volume_Å3_per_atom": 17.38, "magnetic_order": "none", "formation_energy_with_spin_orbit_eV_per_atom": -2.133, "band_gap_with_spin_orbit_eV": 0.72, "least_direct_gap_with_spin_orbit_eV": 0.73, "dimensions_of_bonding": 3, "is_polar": true, "nearest_neighbours_Å": {"Np–O": 1.88, "Au–O": 1.98, "Ba–O": 2.64}, "neighbours": {"Ba": "6 O (2 at 2.64, 2 at 2.70 and 2 at 2.76 Å) [BaO₆ octahedron, angles 76 to 120°; 2 more O at 3.55 Å]", "Au": "6 O (2 at 1.98, 2 at 2.03 and 2 at 2.81 Å) [AuO₄ square, angles 82 to 94°]", "Np": "6 O (2 at 1.88, 2 at 2.04 and 2 at 2.20 Å) [NpO₆ octahedron, uneven bonds, angles 82 to 104°]", "O1": "1 Np at 1.88 Å, 1 Ba at 2.76 Å and 1 Au at 2.81 Å", "O2": "1 Au at 2.03 Å, 1 Np at 2.04 Å and 1 Ba at 2.70 Å", "O3": "1 Au at 1.98 Å, 1 Np at 2.20 Å and 1 Ba at 2.64 Å"}, "shortest_distances_of_other_pairs_Å": {"Au–Np": 3.07, "Ba–Au": 3.91}, "lowest_mixture_of_other_formulas": [{"formula": "BaNp2O7", "space_group": "I4_1/amd", "share_of_atoms": 0.556, "formation_energy_eV_per_atom": -3.184, "structure_is_by_analogy": true}, {"formula": "BaAu2O4", "space_group": "I4_1/a", "share_of_atoms": 0.389, "formation_energy_eV_per_atom": -1.218, "structure_is_from": "the Materials Project"}, {"formula": "O2", "space_group": "C2/m", "share_of_atoms": 0.056, "formation_energy_eV_per_atom": -0.028, "structure_is_from": "the Materials Project"}], "energy_above_that_mixture_meV_per_atom": 162}, "notes_on_the_results": {"notes": ["Through its 6 O, Ba shares corners with 6 Au and 6 Np. Through its 6 O, Au shares edges with 3 Np, and corners with 6 Ba. Through its 6 O, Np shares edges with 3 Au, and corners with 6 Ba.", "No moments survive from a start with parallel spins.", "The band gap is direct, at a point near k = (0.12, 0, 0.43). The conduction bands are as low at the zone-boundary point k = (0, 0, 0.5), to within 0.01 eV. Here k is in the reciprocal axes of the conventional cell.", "Spin–orbit coupling changes the gap by at most a third, and on average narrows the direct gaps by under a third of the least one, so the bands are taken not to be inverted by it."]}, "run_times": {"relaxation_and_ground_state": ["The learned potential PET-OMat, first guess at the structure, which DFT may not use (9 atoms): 9 s on 4 vCPUs (AMD EPYC).", "r²SCAN single point, 4 runs (9 atoms): from 26 s (84 k-points) to 2.0 min (60 k-points, spin-polarised) on 4 vCPUs (Intel Xeon), summing to 5.3 min.", "r²SCAN single point (9 atoms, 60 k-points, spin-polarised): 68 s on 16 vCPUs (Intel Xeon).", "r²SCAN relaxation (9 atoms, 128 k-points, 8 steps): 42 s on 16 vCPUs (Intel Xeon).", "r²SCAN single point with band energies (9 atoms, 150 k-points, bands at 246 k-points): 25 s on 16 vCPUs (Intel Xeon).", "r²SCAN single point with band energies, 2 runs (9 atoms, 150 k-points): 50 s (bands at 27 k-points) and 72 s (bands at 32 k-points) on 4 vCPUs (Intel Xeon).", "r²SCAN+SOC single point with band energies, 2 runs (9 atoms, 84 k-points): 53 s (bands at 12 k-points) and 1.9 min (with a search for the band edges over many further k-points) on 16 vCPUs (Intel Xeon).", "Together these used 1.8 vCPU-hours."]}}